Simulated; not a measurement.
{"property": "adsorption energy", "adsorbate": "H2O", "adsorbate_name": "water", "adsorbate_formula": "H2O", "surface": "W(110), with half a layer of O in threefold hollows (2×1)", "series": ["Adsorption of the hydrides of C, N, O and F on W(110), with half a layer of O in threefold hollows (2×1), changing the element", "Adsorption of water and the alcohols, ROH, on W(110), with half a layer of O in threefold hollows (2×1), changing the group R", "Adsorption of OHx on W(110), with half a layer of O in threefold hollows (2×1), changing the number of H", "Adsorption of oxidants on W(110), with half a layer of O in threefold hollows (2×1), changing the oxidant", "Adsorption of H2O on metals with adsorbed O, changing the metal, with its usual cover of O"], "definition": "The energy of the slab with one adsorbate, less those of the relaxed clean slab and the free adsorbate, so that a negative one means binding. It has no zero-point, thermal or spin–orbit term.", "method": "Plane-wave PAW DFT, with a dipole correction and Gaussian smearing of 0.2 eV, extrapolated to none. r²SCAN+rVV10 relaxed the slabs at a cutoff of 570 eV with a Γ-centred 3×3 mesh. rev-vdW-DF2, vdW-DF2 and RPBE each relaxed the lowest structure and its references again, with no search of its own (so a looser form may be lower in it) and with the slab scaled to its own lattice, at 510 eV (570 for vdW-DF2). The free adsorbate is in a box, at Γ with 0.01 eV of smearing. The DFT code's cutoffs are the middle of a smooth edge, and its single points have its search for lower electronic states. The slab's runs have no spin.", "slab": "The slab was cut from the bulk crystal, with 4 atomic layers. The lowest 2 are held at the bulk's places. Its cell has 64 W and 8 O, and one adsorbate on one side, which is 0.88 per nm².", "search": "The learned potential PET-MAD with D3 and another learned potential proposed poses from 208 starts and 24 further moves. DFT took a few steps in 10 trials, and went on to relax 4. The search was for the whole molecule, and didn't look for its reactions, whose products may lie much lower. Starts were put in contact, so a barrier may lie between the gas and a structure here.", "known_errors": "This sort of face wasn't checked against measurements. On others r²SCAN+rVV10 mostly bound small adsorbates too strongly, with mean errors of 23% for atoms, radicals and CO on bare metals, 31% for other molecules there and 41% on bare conducting compounds. Against the RPA on its own structures, on Cu, Ru, Mo and TiN, r²SCAN+rVV10 bound molecules more strongly by 0.42 eV on average (44%, in 38 cases), and atoms and radicals by 0.45 eV (12%, in 17). rev-vdW-DF2 did so by 21% and 13%. In 70 random cases, two searches that were at least as thorough as this one differed by over 0.05 eV in five (by up to 1.2 eV, or about 50%), and in a sixth only one of them found a minimum with the molecule whole. So a lower structure is missed in a few per cent or more. In 25 cases, 1.3 to 2 times the area moved the energy by 0.02 eV on average (1%), and 0.19 at most. On ten metallic faces two more held layers moved CO's and O's energies by 0.06 eV on average (2%), and by 0.13 at most.", "adsorption_energy_eV": {"r²SCAN+rVV10": -0.74, "rev-vdW-DF2": -0.63, "vdW-DF2": -0.49, "RPBE": -0.18}, "agreement": "The 4 functionals agree on the sign. They span 0.56 eV, or 76% of r²SCAN+rVV10's value.", "in_r²SCAN+rVV10": {"geometry": {"about": "A bond here is a distance within 0.4 Å of the sum of two covalent radii, or 0.3 Å with H.", "binding": "Its O is bonded to 1 W of the surface.", "bonds_to_the_surface": {"adsorbate O (which had bonds to 2 H) to surface W (which had 1 O among its neighbours)": {"ang": [2.29], "bond_index_ICOBI": [0.27]}}, "height_of_its_lowest_O_over_the_outermost_O_ang": 1.16, "its_most_changed_bonds_free_and_adsorbed_ang": {"O–H": [[0.96, 0.973], [0.96, 0.966]]}, "angles_free_and_adsorbed_deg": {"at its bonded O": [[104.4], [108.8]]}, "largest_move_in_the_slab_but_for_H_ang": {"O": 0.13}, "shortest_distance_to_its_periodic_images_ang": 9.99}, "parts_of_the_energy_eV": {"straining_the_slab": 0.16, "straining_the_adsorbate": 0.02, "joining_the_two_in_those_shapes": -0.92}, "rVV10's_term_within_the_whole_eV": -0.16, "bader_charges_e": {"net_on_the_adsorbate's_atoms": 0.05, "at_its_closest_bonds_before_and_after": {"adsorbate O (which had bonds to 2 H)": [-1.14, -1.2], "surface W (which had 1 O among its neighbours)": [0.38, 0.53]}}, "dipole_of_the_free_adsorbate_debye": 1.84, "work_function_clean_and_covered_eV": [5.13, 4.51], "d_band_centre_of_the_clean_site_from_the_fermi_level_eV": {"W": -0.18}, "vibrations": {"about": "Harmonic and unscaled. The slab is fixed. Modes against the surface are rough, and those under 100 cm⁻¹ aren't listed.", "free_per_cm": [3914, 3808, 1639], "adsorbed_per_cm": [3775, 3617, 1557, 647, 481, 270, 232, 189], "change_of_zero_point_energy_on_adsorption_eV": 0.09}, "other_relaxed_structures": [{"binding": "Its O is bonded to 1 W of the surface.", "closest_bonds": ["adsorbate O (which had bonds to 2 H) to surface W (which had 1 O among its neighbours), 2.30 Å"], "energy_from_the_same_zero_eV": -0.7}, {"binding": "Its O is bonded to 2 W of the surface. Within the slab 2 W–O bonds opened and 2 W–O bonds formed.", "closest_bonds": ["adsorbate O (which had bonds to 2 H) to surface W (which had 1 O among its neighbours), 2.41 Å", "adsorbate O (which had bonds to 2 H) to surface W (which had 2 O among its neighbours), 2.44 Å"], "energy_from_the_same_zero_eV": -0.22}], "structure": {"about": "In Å, from the slab's nearest atom, with z along the outward normal.", "cell_ang": [[10.951, 0.0, 0.0], [-3.65, 10.325, 0.0], [0.0, 0.0, 25.0]], "adsorbate": ["O -1.91 -1.13 1.14", "H -1.06 -0.84 1.49", "H -2.09 -2.03 1.46"], "nearest_atoms_of_the_slab": ["O 0.00 0.00 0.00", "W -1.57 -0.93 -1.12", "O 0.79 -2.65 -0.02", "O -4.65 -2.65 -0.02", "W -4.19 -1.01 -1.19", "W -3.26 -3.59 -1.19", "W -0.63 -3.49 -1.23", "W 1.31 -1.00 -1.18", "O -1.01 2.51 -0.04", "W -2.44 1.69 -1.24"]}}, "as_the_other_functionals_relaxed_it": {"rev-vdW-DF2": {"lattice_longer_by_percent": 0.3, "bond_from_its_O_to_W_ang": 2.31}, "vdW-DF2": {"lattice_longer_by_percent": 2.7, "bond_from_its_O_to_W_ang": 2.44}, "RPBE": {"lattice_longer_by_percent": 1.1, "bond_from_its_O_to_W_ang": 2.45}}, "orbital_levels_from_the_vacuum_eV": {"about": "An empty level within 1.2 eV of the vacuum is left out.", "r²SCAN+rVV10": {"free_adsorbate": {"highest_filled": -7.59}}}, "runs_below": "They are those on the slab with its adsorbate, and any that ran out of memory. The references' had like inputs, and are left out with their warnings. The first steps were stopped after six on purpose, which the DFT code can call a failure.", "run_times": ["relaxations with a learned potential, and not DFT (75 atoms): 7 s on one shared H100.", "search for poses with the learned potential PET-MAD-S 1.6.0 and D3 (75 atoms): 428 s on 16 vCPUs (AMD EPYC).", "r²SCAN+rVV10 first steps from several poses in the DFT code, 3 runs (75 atoms): 619 to 1,147 s each on 8 vCPUs (AMD EPYC).", "r²SCAN+rVV10 relaxation, 2 runs (75 atoms): 478 to 1,119 s each on 8 vCPUs (AMD EPYC, Intel Xeon).", "r²SCAN+rVV10 forces at displaced structures, for vibrations, in the DFT code (75 atoms): 2,303 s on 8 vCPUs (AMD EPYC).", "run in the DFT code that needed more memory, 2 runs: 352 to 485 s each on 8 vCPUs (AMD EPYC).", "r²SCAN+rVV10 single point (75 atoms): 369 s on 16 vCPUs (AMD EPYC).", "r²SCAN+rVV10 single point, 2 runs (75 atoms): 317 to 541 s each on 8 vCPUs (AMD EPYC).", "rev-vdW-DF2 relaxation (75 atoms): 231 s on 8 vCPUs (AMD EPYC).", "rev-vdW-DF2 single point (75 atoms): 114 s on 8 vCPUs (AMD EPYC).", "vdW-DF2 relaxation (75 atoms): 314 s on 8 vCPUs (AMD EPYC).", "vdW-DF2 single point (75 atoms): 156 s on 8 vCPUs (AMD EPYC).", "RPBE relaxation (75 atoms): 195 s on 8 vCPUs (AMD EPYC).", "RPBE single point (75 atoms): 115 s on 8 vCPUs (AMD EPYC)."]}